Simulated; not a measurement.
{"formula": "CoSi2", "space_group": "Fm-3m", "property": "sound speeds, the Debye temperature, and rough estimates of the thermal conductivity", "method": {"name": "Christoffel's equation for sound, starting from the crystal as relaxed in r²SCAN+D4", "program": "dft", "run_in": "r²SCAN+D4", "by_quantity": ["Debye temperature, longitudinal speed of sound, transverse speed of sound: r²SCAN+D4, from the elastic constants"], "in_general": "The elastic constants, from strained cells in the ground state's own method, give the speeds and the Debye temperature. Cahill's model gives the conductivity of a glass, and Slack's formula a rough one for the crystal, with no scattering calculated and the anharmonicity guessed from Poisson's ratio. In our test on 51 measured crystals, with r²SCAN's elastic constants, Slack's was typically off by a factor of 2.6, either way. The ground state's own program gives the stresses. Our own scripts fit the elastic constants to them, and apply the published formulas."}, "values": {"longitudinal_sound_speed_of_a_polycrystal_in_km/s": 7.79, "shear_sound_speed_of_a_polycrystal_in_km/s": 3.98, "Debye_mean_of_the_sound_speeds_in_km/s": 4.43, "highest_sound_speed_in_any_direction_in_km/s": 8.18, "lowest_sound_speed_in_any_direction_in_km/s": 3.28, "acoustic_impedance_of_a_polycrystal_in_MRayl": 40.1, "Debye_temperature_from_the_elastic_constants_in_K": 570, "least_lattice_thermal_conductivity_at_300_K_by_Cahill's_model_in_W/(m_K)": 1.27, "lattice_thermal_conductivity_at_300_K_by_Slack's_formula_in_W/(m_K)": null}, "structure": {"cell": {"a": 5.299}, "sites": [["Co", "4a", 0, 0, 0], ["Si", "8c", 0.25, 0.25, 0.25]], "relaxed_in": "r²SCAN+D4", "starting_structure": "a measured one from the Crystallography Open Database"}, "notes_on_the_results": {"notes": ["Sound, from the elastic constants by the DFT code's r²SCAN+D4: in a polycrystal 7.79 km/s lengthwise and 3.98 in shear, from a bulk modulus of 204 GPa, a shear modulus of 81.4 GPa and a density of 5.14 g/cm³. Its acoustic impedance is 40.1 MRayl.", "The three waves' speeds in km/s are 7.35, 4.53 and 4.53 along a. Over all directions they range from 3.28 to 8.18.", "Debye temperature: 570 K, from a mean speed of 4.43 km/s, which is over the single crystal's directions and weights the slowest waves most.", "Cahill's model gives 1.27 W/(m K) at 300 K for the conductivity that its lattice would have as a glass, which is roughly the least that it could have.", "In r²SCAN+D4 it is a metal, whose electrons carry and scatter heat, so Slack's estimate is left out.", "A scan of these strained cells with the program dftd4 found no sharp step in D4."]}, "run_times": {"this_calculation": ["r²SCAN+D4 relaxation in a fixed cell for the elastic constants, 2 runs (3 atoms, 20×20×20 k-mesh, 4 steps): 12 to 16 s each on 16 vCPUs (AMD EPYC).", "r²SCAN+D4 relaxation in a fixed cell for the elastic constants (3 atoms, 20×20×20 k-mesh, 1 step): 5 s on 4 vCPUs (AMD EPYC).", "dftd4, D4 dispersion coefficients under strain (3 atoms): 1 s on 4 vCPUs (AMD EPYC).", "Together these used 7.9 vCPU-minutes."]}}